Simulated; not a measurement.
{"formula": "Cu6As4S9", "space_group": "P1", "property": "Bader charges", "method": {"name": "r²SCAN, with Bader's analysis of the density", "program": "our DFT code", "known_error": "In our tests on over 100 crystals, our DFT code's and VASP's mean charges of an element differed by 0.01 e in the median, and by about 0.3 e at most, in perchlorates, where our DFT code's match a calculation with all the electrons."}, "notes": ["Sites are numbered by element in the order of the structure's list, and are given only where an element's atoms differ by 0.05 e or more.", "A Bader charge is not an oxidation state: in a salt it's usually smaller, and in an alloy it also counts how the atoms share the space.", "Our own script averages the atoms' charges, and gives any maximum of the density on a bond between two like atoms of a non-metal or metalloid to those atoms.", "The remaining notes are on the crystal's structure and ground state.", "r²SCAN puts Cu's and Ag's filled d levels too high, so such a compound's gap is typically 0.6 to 1.1 eV too narrow, and can close."], "values": {"mean_charges_e": {"Cu": 0.56, "As": 0.74, "S": -0.7}, "charges_of_unlike_sites_e": {"S1": -0.74, "S2": -0.65, "S3": -0.63, "S4": -0.73, "S5": -0.64, "S6": -0.73, "S7": -0.73, "S8": -0.72, "S9": -0.65, "S10": -0.73, "S11": -0.72, "S12": -0.72, "S13": -0.72, "S14": -0.65, "S15": -0.73, "S16": -0.71, "S17": -0.74, "S18": -0.64}, "mean_basin_volumes_Å3": {"Cu": 13.5, "As": 19.7, "S": 22.3}}, "structure": {"cell": {"a": 9.078, "b": 9.07, "c": 9.829, "alpha": 90.11, "beta": 107.75, "gamma": 109.44}, "sites": [["Cu", "1a", 0, 0, 0], ["Cu", "1a", 0.0441, 0.3502, 0.8063], ["Cu", "1a", 0.1327, 0.0503, 0.3971], ["Cu", "1a", 0.3369, 0.4508, 0.5994], ["Cu", "1a", 0.378, 0.7764, 0.4043], ["Cu", "1a", 0.4468, 0.143, 0.1904], ["Cu", "1a", 0.4979, 0.4978, 0.9969], ["Cu", "1a", 0.5759, 0.1692, 0.6014], ["Cu", "1a", 0.647, 0.5259, 0.3848], ["Cu", "1a", 0.6911, 0.9051, 0.1918], ["Cu", "1a", 0.8043, 0.5962, 0.8066], ["Cu", "1a", 0.8518, 0.9369, 0.6099], ["As", "1a", 0.091, 0.6983, 0.6134], ["As", "1a", 0.1764, 0.3894, 0.2177], ["As", "1a", 0.2558, 0.7536, 0.999], ["As", "1a", 0.2811, 0.0657, 0.7817], ["As", "1a", 0.5095, 0.8319, 0.7843], ["As", "1a", 0.756, 0.2549, 1.0007], ["As", "1a", 0.8713, 0.2854, 0.3738], ["As", "1a", 0.9286, 0.6106, 0.2052], ["S", "1a", 0.054, 0.1022, 0.8004], ["S", "1a", 0.0816, 0.4387, 0.5982], ["S", "1a", 0.1313, 0.7963, 0.3941], ["S", "1a", 0.2015, 0.1509, 0.2019], ["S", "1a", 0.2493, 0.4914, 1.0094], ["S", "1a", 0.3359, 0.1976, 0.6002], ["S", "1a", 0.4014, 0.5328, 0.3963], ["S", "1a", 0.4363, 0.8856, 0.2058], ["S", "1a", 0.4889, 0.2433, 0.9887], ["S", "1a", 0.549, 0.5988, 0.7955], ["S", "1a", 0.5932, 0.9258, 0.5995], ["S", "1a", 0.6343, 0.2735, 0.4048], ["S", "1a", 0.6999, 0.6543, 0.1972], ["S", "1a", 0.7409, 0.9893, 0.9866], ["S", "1a", 0.7831, 0.3352, 0.7942], ["S", "1a", 0.8367, 0.6815, 0.5946], ["S", "1a", 0.8799, 0.0429, 0.4027], ["S", "1a", 0.9964, 0.7473, 0.0107]], "relaxed_in": "r²SCAN", "starting_structure": "a measured one from the Crystallography Open Database"}, "ground_state": {"method": "r²SCAN", "program": "our DFT code", "energy_above_hull_meV_per_atom": 32, "magnetic_order": "none"}, "run_times": {"this_property": ["Our DFT code, r²SCAN single point with Bader charges (38 atoms, 60 k-points): 2.2 min on 16 vCPUs (AMD EPYC)."]}}